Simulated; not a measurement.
{"material": "amorphous Zn₃₃Ga₃₁Sn₂₄In₁₂ oxide", "family": "amorphous oxide semiconductors", "design": {"base": "Zn", "second": "Ga", "second_percent": 31, "third": "Sn", "third_percent": 24, "fourth": "In", "fourth_percent": 12}, "nominal_atomic_percent": {"Ga": 12.63, "In": 4.89, "O": 59.27, "Sn": 9.78, "Zn": 13.44}, "method": "The learned potential PET-MAD-S 1.6 cooled 6 melts of about 103 atoms (starting temperature 3300 to 3700 K) at 73 to 82 K/ps, with its pressure corrected to DFT's, to 45% of their starting temperature, and then to 300 K in a few ps. r²SCAN+rVV10 then relaxed each glass's atoms and volume at 0 K. Springs kept the hot anions from pairing. So fast a quench leaves more disorder than a real glass has, and the composition may really crystallise or unmix. VASP then calculated the cells in r²SCAN+rVV10 at one k-point, without spin. A cell counts as relaxed if no force is over 0.15 eV/Å. A learned potential proposes how the ions follow a strain or a field, and directions in which it slides are pinned. That can leave one cell's modulus a fifth too high. The moduli are Voigt's averages, an upper bound. Neighbours are counted within 1.32 times the cation's usual distance to its three nearest anions, and their means are over the cations. The mean bond length averages each kind of bond's median. The formation energy is from the elements' crystals and molecules, whose runs had their own cutoff and k-meshes, with no correction. The electrons' responses are plain r²SCAN's. ε∞ is from our DFT code, by perturbation theory on a 3×3×3 mesh, with the cells as VASP had relaxed them. The ions' part of κ is VASP's, with Born charges from a finite field at one k-point. The spectrum is VASP's, of independent electrons on a 3×3×3 mesh, with the empty bands raised by HSE06's shift. Tauc's line is fitted where α is 30,000 to 200,000 per cm, and no gap is given where it ends well below the cells' lowest transitions. The index is at 633 nm, from our DFT code's ε∞, with that spectrum's dispersion.", "check_against_measurements": {"summary": "Against measurements on dense films and bulk glasses of oxides and oxynitrides, this method's mean error, and its root-mean-square error in a change, were: density 1% low and 5% (45 cases); Young's modulus 18% low and 21% (29 cases); index 1% high and 3% (34 cases); dielectric constant κ 3% low and 37% (76 cases); Tauc gap 13% low and 23% (31 cases, and 1 with no value). Over amorphous materials of all sorts, they were 1% high and 2% for 50 bond lengths, and 1% high and 13% for 53 coordination numbers. No formation energy or thermal conductivity was compared. Those cases had ε∞ from VASP's finite field at one k-point, so the index and κ with our DFT code's ε∞ haven't been compared with measurements.", "properties": {"density": {"bar": "met", "least_change_taken_as_resolved": "12%"}, "Young's modulus": {"bar": "missed, with an error in a change of 21% (23% among films), against a bar of 11% and 64% for predicting no change", "least_change_taken_as_resolved": "26%"}, "refractive index": {"bar": "missed, with an error in a change of 4.1% among films, against a bar of 3.5% and 19% for predicting no change", "least_change_taken_as_resolved": "7%"}, "dielectric constant κ": {"bar": "missed, with an error in a change of 37% (45% among films), against a bar of 15% and 90% for predicting no change", "least_change_taken_as_resolved": "57%"}, "mean bond length": {"bar": "missed, with an error in a change of 2.7% among films, against a bar of 2% and 22% for predicting no change", "least_change_taken_as_resolved": "4%"}, "mean coordination number": {"bar": "missed, with an error in a change of 13% (15% among films), against a bar of 10% and 69% for predicting no change", "least_change_taken_as_resolved": "17%"}}}, "density_g_per_cm3": {"mean": 5.94, "standard_error": 0.084, "cells": 6}, "youngs_modulus_gpa": {"mean": 111.136, "standard_error": 6.241, "cells": 6}, "refractive_index": {"mean": 2.078, "standard_error": 0.009, "cells": 4}, "static_dielectric_constant": {"mean": 14.3, "standard_error": 0.541, "cells": 4}, "mean_coordination": {"mean": 4.916, "standard_error": 0.073, "cells": 6}, "mean_bond_length_angstrom": {"mean": 2.008, "standard_error": 0.004, "cells": 6}, "formation_energy_ev_per_atom": {"mean": -1.78, "standard_error": 0.011, "cells": 6}, "reuss_lower_bound_on_youngs_modulus_gpa": 104.867, "neighbours": {"Ga": {"O": {"number": 4.5, "median_distance_angstrom": 1.886}}, "In": {"O": {"number": 5.8, "median_distance_angstrom": 2.169}}, "O": {"Ga": {"number": 0.962, "median_distance_angstrom": 1.886}, "In": {"number": 0.477, "median_distance_angstrom": 2.169}, "Sn": {"number": 0.921, "median_distance_angstrom": 2.05}, "Zn": {"number": 1.022, "median_distance_angstrom": 2.012}}, "Sn": {"O": {"number": 5.6, "median_distance_angstrom": 2.05}}, "Zn": {"O": {"number": 4.494, "median_distance_angstrom": 2.012}}}, "notes_on_the_results": {"remarks": ["HSE06's highest filled and lowest empty levels at Γ, which may be a defect's, lie 2.55, 2.10, 2.63, 2.46 eV apart in the cells. It puts the six levels on each side of the gap 1.21 eV further apart, on average, than r²SCAN does.", "No Tauc gap is given, since the fitted line ends below the cells' lowest transitions.", "The cells' own indices are 2.067, 2.098, 2.088, 2.060, and those cells' mean density is 6.065 g/cm³."]}, "run_times": ["r²SCAN response to a field in our DFT code, 4 runs (101 to 103 atoms): 27 to 30 s each on one H100."]}